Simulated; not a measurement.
{"fragment": "CHNH", "formula": "CH2N", "face": "NiAl(110)", "about": "Part of a network of reactions for the thermal atomic layer deposition of NiAl on itself. The slab was cut from the crystal at rev-vdW-DF2's lattice (a = 2.881 Å), and is 6.2 Å thick, with its lowest 50% of atoms held and Al and Ni outermost. In rev-vdW-DF2 it had the lowest surface energy of 8 endings of 5 low-index faces that aren't polar, each in its smallest cell, at chemical potentials midway between those of the film's equilibria with its two neighbouring solids. In rev-vdW-DF2's tests of this slab with Cl, CO and an adatom, a finer k-mesh than the energies' moved an energy of adsorption by up to 0.02 eV (1.2%), a wider cell (where the site was the same) by 0.01 eV (1.1%), and more held layers by 0.04 eV (2.9%), where the percentages are of those energies' mean size.", "method": "Plane-wave PAW DFT. rev-vdW-DF2 made the structures and vibrations, from starts that learned potentials proposed, and r²SCAN+rVV10, optB88-vdW and RPBE are single points on those structures. optB88-vdW is close kin to rev-vdW-DF2, so their agreement shows little, and RPBE has no dispersion, so it binds large fragments too weakly. A star marks what is adsorbed. Each fragment is alone in its cell on a clean face, where a film that grows is crowded and rough. Energies are electronic, with no zero-point energy unless they say so. The slab is Al32Ni32, with its lowest 32 atoms held, in a cell of 0.94 nm² by 22.5 Å, with a dipole correction. Its k-mesh is 2×2 shifted for structures and 3×3 for energies, which are extrapolated from a Gaussian smearing of 0.2 eV. Each energy had a search for lower electronic states. rev-vdW-DF2's also tested for a magnet, and the other methods have spin only where it found one. Free molecules and solids were relaxed in rev-vdW-DF2 too, in cells and meshes of their own, and each method has one cutoff for them and the slab. Atoms count as bonded within 1.22 times the sum of their covalent radii plus 0.1 Å, and hollows of different stacking aren't told apart. Wavenumbers are with the slab held still, so by the reduced mass the stretch of a bond to one of its atoms is too low, by up to about half where that atom is much the lighter.", "search": "The learned potential PET-MAD relaxed 40 starts, which were made by docking it at random sites. It then tried 16 changes to the lowest. Another learned potential relaxed 96 more starts. DFT relaxed 4 of the proposed structures.", "known_errors": ["Against 9 binding energies of H, O and small molecules on Ru, Rh and Ir, derived from measurements, the mean absolute error was 0.33 eV (29% of the mean size) in rev-vdW-DF2, 0.49 (43%) in r²SCAN+rVV10, 0.33 (29%) in optB88-vdW and 0.29 (25%) in RPBE. In rev-vdW-DF2, all of them were too strong. RPBE's error is mostly that of NH₃ and two alkanes, which it binds too weakly or not at all. In rev-vdW-DF2, 7 differences between them of over 0.2 eV (0.61 on average) were 25% off, and 100% had the right sign. So rev-vdW-DF2 missed our pass mark (0.2 eV and 25%, with differences under 50% off and 85% right in sign). Trends between faces are barely tested. No measured case had a halogen, a precursor or a large ligand, or was on Mo or a compound.", "A random 75 early fragments were searched again, about three times as hard and from another seed. In rev-vdW-DF2 that found a state over 0.1 eV lower (3% of a mean formation energy) in 6 of them, by at most 0.8 eV. The larger ones among them had had about 50 to 65 starts on PET-MAD, where later ones have 112."], "formation_energy_eV": {"reaction": "CH4(g) + NH3(g) → CHNH* + 2.5 H2(g)", "rev-vdW-DF2": 1.47, "r²SCAN+rVV10": 1.51, "optB88-vdW": 1.47, "RPBE": 2.31, "range": "0.84 eV, 50% of their mean size (0.04 eV without RPBE)", "signs": "agree"}, "in_rev-vdW-DF2": {"bonded": "C to 1 Al and 2 Ni; N to 1 Al and 1 Ni", "bonds_to_the_slab_Å": {"C1–Ni(s)": [1.96, 2.17], "C1–Al(s)": [2.25], "N3–Al(s)": [1.92], "N3–Ni(s)": [2.03]}, "own_bonds_Å": {"C1–H2": 1.11, "C1–N3": 1.39, "N3–H4": 1.03}, "bader_charge_e": -1.12, "bader_charges_e": {"C1": -0.18, "H2": 0.03, "N3": -1.35, "H4": 0.37}, "work_function_eV": {"clean": 4.89, "with_it": 4.33}, "d_band_centre_of_the_bonded_atoms_when_clean_eV": -1.53, "largest_move_of_a_slab_atom_Å": 0.21, "wavenumbers_cm-1": "219 253 349 419 484 687 835 1110 1157 1315 2897 3326", "poses_and_their_eV_above_it_on_the_structures_mesh": [["C to 1 Al and 2 Ni; N to 1 Al and 1 Ni", 0.0], ["C to 1 Al and 1 Ni; N to 1 Al and 1 Ni", 0.08], ["C to 1 Ni; N to 1 Al", 0.2]], "structure_Å": "C1 0.00 0.00 1.27; H2 0.55 -0.31 2.18; N3 -0.59 1.25 1.39; H4 -0.46 1.74 2.28; Al(s) 1.58 -0.90 -0.06; Ni(s) 0.84 1.53 -0.02; Ni(s) -0.93 -1.05 -0.10; Al(s) -1.90 1.56 0.02"}, "run_times": ["a search for a fragment's poses with the learned potential PET-MAD (68 atoms): 92 s on 16 vCPUs (AMD EPYC).", "relaxations with a learned potential, and not DFT (68 atoms): 11 s on one shared H100.", "rev-vdW-DF2 relaxation of a slab, 5 runs (64 to 68 atoms): 23 to 66 s each on 16 vCPUs (AMD EPYC).", "rev-vdW-DF2 single point on a slab, with a search for lower electronic states, 4 runs (64 to 68 atoms): 11 to 204 s each on 16 vCPUs (AMD EPYC).", "r²SCAN+rVV10 single point on a slab, with a search for lower electronic states, 2 runs (64 to 68 atoms): 71 to 100 s each on 16 vCPUs (AMD EPYC).", "optB88-vdW single point on a slab, with a search for lower electronic states, 2 runs (64 to 68 atoms): 18 to 32 s each on 16 vCPUs (AMD EPYC).", "RPBE single point on a slab, with a search for lower electronic states, 2 runs (64 to 68 atoms): 17 to 21 s each on 16 vCPUs (AMD EPYC).", "rev-vdW-DF2 force constants of an adsorbate by finite differences in the DFT code (68 atoms): 248 s on 16 vCPUs (AMD EPYC)."]}